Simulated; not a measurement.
{"formula": "Ga2S3", "space_group": "Cc", "property": "the optical frequencies, with the atoms that move in each", "method": {"name": "lattice dynamics at Γ, starting from the crystal as relaxed in BEEF-vdW", "program": "VASP 6.6.1", "run_in": "BEEF-vdW", "as_run": ["VASP calculated the vibrations at Γ from displacements in BEEF-vdW, for the relaxed crystal."], "in_general": "The harmonic frequencies at the zone centre of the primitive cell are calculated in the ground state's own method and magnetic order, for a metal or an insulator. They leave out the longitudinal shift, anharmonicity and the rest of the zone, so they can't show that a crystal is stable. Against 15 or more crystals' measurements, r²SCAN's and HSE06's highest frequency was typically 2 or 3% off, more if soft. Our DFT code gives the force constants, or VASP the forces on displaced atoms, from which our own scripts take them. The scripts impose the crystal's symmetry and the acoustic sum rule, and find the modes."}, "notes": ["VASP calculated the vibrations at Γ from displacements in BEEF-vdW, for the relaxed crystal."], "values": {"lowest_optical_vibration_at_Γ_in_cm⁻¹": 71, "highest_vibration_at_Γ_without_the_longitudinal_shift_in_cm⁻¹": 379}, "structure": {"cell": {"a": 11.473, "b": 6.57, "c": 7.168, "beta": 121.04}, "sites": [["Ga", "4a", 0, 0.0651, 0], ["Ga", "4a", 0.1595, 0.4016, 0.4899], ["S", "4a", 0.0314, 0.4115, 0.1072], ["S", "4a", 0.2004, 0.0909, 0.6352], ["S", "4a", 0.363, 0.4142, 0.1171]], "relaxed_in": "BEEF-vdW", "starting_structure": "a measured one from the Crystallography Open Database"}, "notes_on_the_results": {"notes": ["Optical vibrations at Γ in cm⁻¹, each with the element that has the largest share of its kinetic energy: 71 (57% Ga), 79 (65% Ga), 84 (70% S), 95 (73% Ga), 107 (65% S), 108 (80% Ga), 136 (54% Ga), 138 (53% Ga), 138 (68% Ga), 151 (63% Ga), 164 (53% S), 210 (86% S), 246 (61% Ga), 258 (53% S), 267 (54% S), 279 (72% S), 294 (81% S), 298 (87% S), 300 (80% S), 302 (81% S), 319 (96% S), 321 (88% S), 322 (96% S), 362 (68% S), 363 (64% S), 379 (79% S), 379 (79% S). In a polar crystal these are the transverse frequencies.", "Each element's frequency in cm⁻¹, if one of its atoms moved in every primitive cell, all in step, with the other atoms held, as a root mean square over sites and directions: Ga 194 and S 263. The root mean square of all the frequencies at Γ, with the three acoustic ones as zero, is 238 cm⁻¹."]}, "run_times": {"this_calculation": ["VASP, BEEF-vdW forces in one displaced cell for Γ phonons, 30 runs (10 atoms, 4×4×4 k-mesh): 67 s to 2.8 min each on 16 vCPUs, summing to 64 min."]}}